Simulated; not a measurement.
{"formula": "Sc5AgIn4", "space_group": "P4/mmm", "property": "optical response and colour of a metal", "method": {"name": "r²SCAN", "program": "dft", "known_error": "In our tests on 21 metals, its reflectance near 633 nm missed the measured one by 4 percentage points in the median, but by 19 to 28 in copper, TiN and AuAl₂, and in an earlier test by 38 in VN."}, "notes": ["The spectrum is that of independent particles, without local fields or spin–orbit coupling. The free electrons' damping isn't calculated, but taken as 0.1 eV. The transitions between bands are smeared by 0.1 eV, and their lifetimes, which would smooth peaks and dips, are left out.", "A reflectance is a flat surface's at normal incidence, and the colour is that of its mirror reflection in daylight. They and ε are means over polarisations. The film is free-standing and has that mean ε, and the sunlight is AM1.5G. The sphere is far smaller than the wavelength, and a value for a range is a mean over photon energy.", "These are the figures of the magnetic order that is given, and can change much with that order. The plasma energy and colour can be far off if the moments are false.", "The lowest plasmon is taken as the first energy at which ε₁ rises through zero with an ε₂ under 2, or under 5 if that zero is sharp. The strongest peak of energy loss can lie far higher. Over 8 eV ε₁ often grazes zero, so the plasmon can be many eV wide, and another zero could have counted. Its energy hasn't been tested against measurement.", "The remaining notes are on the crystal's structure and ground state.", "r²SCAN can give a metal moments that are too large, or that the real one lacks, and can choose the wrong order."], "caution": "The crystal's structure or ground state is in some doubt; see the notes after the results.", "structure": {"cell": {"a": 3.283, "c": 20.307}, "sites": [["Sc", "1a", 0, 0, 0], ["Sc", "2g", 0, 0, 0.2069], ["Sc", "2g", 0, 0, 0.4113], ["Ag", "1d", 0.5, 0.5, 0.5], ["In", "2h", 0.5, 0.5, 0.1037], ["In", "2h", 0.5, 0.5, 0.3104]], "relaxed_in": "r²SCAN", "starting_structure": "a calculated one from the Alexandria database"}, "values": {"unscreened_plasma_energy_of_free_electrons_eV": 3.31, "least_unscreened_plasma_energy_over_polarisations_eV": 2.79, "polarisation_of_plasmon_and_onset": "across c", "lowest_plasmon_eV": 12.52, "interband_onset_eV": null, "reflectance_percent": {"450 nm": 51, "550 nm": 49, "633 nm": 48, "650 nm": 48}, "permittivity_at_633_nm": {"ε1": 2.0, "ε2": 16}, "interband_ε2": {"0.5 eV": 51, "0.75 eV": 37, "1 eV": 32, "1.25 eV": 25, "1.5 eV": 19, "2 eV": 16, "3 eV": 12, "5 eV": 11}, "colour_CIELAB": {"L*": 75, "a*": 0, "b*": -1, "C*": 1}, "sunlight_absorbed_by_an_opaque_piece_percent": 45, "daylight_through_a_10_nm_film_percent": 27, "width_of_hyperbolic_range_eV": 0.0, "absorption_of_a_small_sphere_in_water_um2_per_um3": {"400 to 700 nm": 17, "700 to 1350 nm": 6.5}, "mean_interband_ε2_from_800_to_2500_nm": 32}, "ground_state": {"method": "r²SCAN", "program": "dft", "energy_above_hull_meV_per_atom": 17, "magnetic_order": "ferrimagnetic", "kind_of_order_is_decided_in_this_method": false}, "notes_on_the_results": {"notes": ["The free electrons' plasma energy is 3.31 eV (3.5 across c and 2.8 along c). The plasmon is given for light polarised across c, where the crystal conducts best. That polarisation's ε₁ first rises through zero at 0.87 eV, but with an ε₂ of 35 that is too damped to count as a plasmon. The lowest zero that is sharp, or has little loss, is the plasmon at 12.52 eV.", "Up to 8 eV, the mean ε₂ of the transitions between bands has a local peak of 12 at 4.7 eV. For light polarised across c, the ε₂ of the transitions between bands is already over 1 at 0.3 eV, the lowest energy that is looked at, so no onset is given. A clear window, in which it stays under 1 just above the plasmon, is looked for only where the plasmon lies under 5 eV.", "At 633 nm, depending on the polarisation, it reflects 49% across c and 47% along c, a contrast of 2 points.", "The absorption of a small sphere of it in water has no strong, clear peak between 0.5 and 5 eV, but rises to 47 μm² per μm³ by 5 eV. The sphere's plasmon needs ε₁ near −3.5 and a small ε₂.", "From 4.61 eV to 5.24 eV, ε₁ is negative for one polarisation and positive for another, and that is the widest of several such stretches. But to count as hyperbolic it has to be larger in size than ε₂ in both, and no such range is 0.05 eV wide. Within that stretch it comes nearest at 4.92 eV, where ε is −3.7 + 12i across c and 1.7 + 9.4i along c.", "The remaining notes are on the crystal's structure and ground state.", "The magnetic order is undecided, since the lowest states are too close to rank with confidence."]}, "run_times": {"this_property": ["r²SCAN single point with independent-particle optics (10 atoms, 484 k-points, 242-point k-mesh for the optics, 153 bands, k·p interpolation between the k-points, spin-polarised): 74 s on 16 vCPUs (AMD EPYC)."]}}